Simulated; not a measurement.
{"formula": "Mg2IrPd", "space_group": "P4/mmm", "property": "Bader charges", "method": {"name": "r²SCAN, with Bader's analysis of the density", "program": "our DFT code", "known_error": "In our tests on over 100 crystals, our DFT code's and VASP's mean charges of an element differed by 0.01 e in the median, and by about 0.3 e at most, in perchlorates, where our DFT code's match a calculation with all the electrons."}, "notes": ["A Bader charge is not an oxidation state: in a salt it's usually smaller, and in an alloy it also counts how the atoms share the space.", "Our own script averages the atoms' charges, and gives any maximum of the density on a bond between two like atoms of a non-metal or metalloid to those atoms.", "Electrons between the atoms, as in an electride, count as an atom's unless the density has a maximum there.", "The values leave out spin–orbit coupling."], "structure": {"cell": {"a": 3.13, "c": 6.191}, "sites": [["Mg", "2g", 0, 0, 0.241], ["Ir", "1c", 0.5, 0.5, 0], ["Pd", "1d", 0.5, 0.5, 0.5]], "relaxed_in": "r²SCAN", "starting_structure": "a calculated one from the Alexandria database"}, "values": {"mean_charges_e": {"Mg": 1.6, "Ir": -1.9, "Pd": -1.31}, "mean_basin_volumes_Å3": {"Mg": 5.1, "Ir": 26.4, "Pd": 24.1}}, "ground_state": {"method": "r²SCAN", "program": "our DFT code", "energy_above_hull_meV_per_atom": 17, "magnetic_order": "none"}, "notes_on_the_results": {"notes": ["The remaining notes are on the crystal's structure and ground state.", "Spin–orbit coupling takes the ground state's density of states at the Fermi level from 0.28 to 0.36 per eV per atom."]}, "run_times": {"this_property": ["Our DFT code, r²SCAN single point with Bader charges (4 atoms, 3,388 k-points): 17 s on 4 vCPUs (Intel Xeon)."]}}